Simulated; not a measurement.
{"material": "amorphous SiO₂/largely crystalline HfO₂ with an oxide layer of 50% Bi and 50% Sc, at 3.6×10¹⁴ cations/cm²", "family": "thinner and thicker dipole layers between amorphous silica and largely crystalline hafnia", "design": {"dopant": "Sc", "codopant": "Bi", "share": 50, "cations": 4}, "added_cations_1e14_per_cm2": {"Bi": 1.81, "Sc": 1.81}, "method": "Learned potentials made this structure. NEP89 quenched the two films, and PET-MAD relaxed them, and then, with every mass set to 25 u, melted the middle of the stack at 5000 K, held it at 3200 K for 4.5 ps, cooled it to 1400 K in 9 ps and then to 100 K, and relaxed it. r²SCAN at 500 eV (PAW, Γ point, dipole correction) then relaxed it for up to 12 steps, towards 0.12 eV/Å. Atoms tagged 0 stayed where the potentials put them, and those tagged 2 moved as one body. The undoped stacks' and crystalline oxides' values were calculated beforehand in the DFT code, with the same PAW files. A threshold shift is the vacuum step of a blank, which is the same stack with a layer of HfO₂, less this stack's. The blank's layer has as many cations as this one. What HSE06 adds to the blank is taken from a blank with eight. No cell was tested for whether bonds still join the silica to the hafnia.", "check_against_measurements": "At this dose the method failed its check. With La, Al and Y, mean shifts from the blank were 0.165 V off, where predicting no shift gives 0.166, though the three came out in the measured order. From the stack with no layer, which wasn't the check's zero, they were 0.05 V off. The measured values were interpolated or scaled from other doses, and the other elements and quantities are unchecked at this one. No measured shift was compared for Bi. Measured with Sc alone, in other stacks: −0.05 V for a whole film of its oxide, with fixed charge taken out (Adachi et al., ECS Transactions 11(4), 157, 2007).", "limits": "There is no silicon channel, gate metal or fixed charge, and the layer was put at the interface by hand. The potentials have no explicit long-range electrostatics. PET-MAD's energies favour large dipoles more than r²SCAN's do, so it probably exaggerates differences between layers. The slab's free faces can set its gap. The melt's height is fixed by an assumed volume for each oxide, which the added thickness mostly repeats.", "note": "This is one small glass. Its step scatters from glass to glass by 0.6 to 1.2 V, depending on the layer, so only the mean of many is a prediction. A state's shares are as the DFT code divides it among the atoms, and another division would give other shares.", "zero_of_the_shifts": "The blank only adds HfO₂ to HfO₂, which should shift nothing, yet its vacuum step lies 0.21 ± 0.05 V from that of the stack with no layer, for an unknown cause. So the zero of these shifts is unsure by about that much, and those from the blank were mostly more negative than the measured ones.", "threshold_shift_of_all_cells_V": {"mean": -0.332, "standard_error": 0.062, "cells": 126, "mean_from_the_stack_with_no_layer": -0.119}, "r2SCAN": {"vacuum_step_hafnia_less_silica_eV": -2.432, "slab_gap_eV": 3.842, "highest_filled_state_shares": {"Si": 0.03, "O": 0.93, "Hf": 0.01, "Sc": 0.0, "Bi": 0.03}, "lowest_empty_state_shares": {"Si": 0.0, "O": 0.4, "Hf": 0.6, "Sc": 0.0, "Bi": 0.0}, "threshold_shift_V": 1.27, "largest_force_left_eV_per_angstrom": 0.085, "dopants": {"Bi": {"effective_coordination_number": 3.01, "oxygen_bond_angstrom": 2.113, "share_of_its_oxygens_on_Si": 0.5, "share_of_its_oxygens_on_Hf": 0.33}, "Sc": {"effective_coordination_number": 4.97, "oxygen_bond_angstrom": 2.099, "share_of_its_oxygens_on_Si": 0.09, "share_of_its_oxygens_on_Hf": 0.82}}, "Si_O_Si_bridges": 44, "oxygens_on_one_Si": 8, "O_O_bonds": 0}, "structure_from_the_learned_potentials": {"cell_angstrom": [10.5, 10.5, 28.0], "elements": "Si Si O O Si O O Si O Si Si Si O O O O Si Si O O O O Si O O O O O Si O Si O O O O O Si O Si O Si O O O O O O O O O Si O Si Si Si Si O Si O O O O O Si Si O O O O O O Si O Hf O Hf O O O O O O O O O Hf O Hf Hf O O O O O O Hf Hf O Hf Hf O O O O O O Hf Hf O Hf Hf Hf O O Hf O Hf O O Hf O Hf O O Hf Hf O Hf O O O O O O Hf O O O O Hf O Hf O O Sc O Sc O O Bi Bi O O O", "tags": "0110000100011010001011010101101001010110101110000001011100011110110101012221211111212112122112121111211222211121222122222222121122211122112211111111111111", "positions_angstrom": [[4.136, 7.156, 6.368], [6.928, 9.497, 12.259], [7.41, 2.382, 10.866], [8.192, 3.64, 8.686], [0.783, 10.255, 6.02], [3.46, 0.611, 9.052], [5.888, 6.121, 8.587], [4.894, 5.784, 11.501], [10.328, 5.417, 7.965], [1.398, 2.364, 6.514], [1.23, 7.497, 5.939], [6.402, 6.772, 13.827], [0.146, 8.275, 11.628], [1.045, 3.868, 6.09], [2.441, 2.754, 10.024], [9.166, 0.664, 8.885], [3.33, 0.616, 7.445], [4.938, 7.411, 8.984], [5.01, 6.332, 13.037], [4.761, 0.127, 6.906], [6.056, 2.65, 13.129], [7.535, 5.624, 13.568], [5.347, 4.935, 7.565], [3.01, 0.781, 11.794], [4.253, 4.158, 8.474], [6.144, 6.947, 15.396], [7.31, 9.97, 7.121], [1.229, 6.506, 9.994], [9.212, 8.123, 10.886], [4.71, 5.647, 6.249], [8.583, 3.296, 10.223], [0.608, 2.029, 7.895], [0.932, 1.259, 5.385], [1.056, 0.54, 10.059], [3.703, 7.352, 7.927], [6.122, 4.703, 11.392], [5.804, 9.42, 7.189], [4.878, 2.629, 10.621], [8.712, 5.576, 12.44], [8.168, 1.87, 6.74], [0.006, 1.451, 9.272], [9.794, 10.191, 6.616], [5.492, 9.715, 11.562], [6.858, 8.212, 13.258], [3.624, 4.906, 10.986], [0.265, 6.257, 5.496], [1.03, 7.616, 7.569], [5.348, 8.243, 6.121], [2.071, 10.156, 7.038], [5.714, 8.797, 8.693], [7.937, 3.423, 7.113], [10.041, 2.615, 10.276], [8.584, 0.428, 7.363], [2.561, 1.12, 10.298], [3.785, 3.647, 9.961], [1.544, 7.459, 11.301], [6.418, 3.913, 6.936], [10.377, 4.962, 6.403], [2.784, 7.264, 5.511], [4.865, 7.122, 10.581], [2.652, 8.576, 10.975], [8.748, 4.452, 11.303], [10.111, 5.386, 13.2], [0.256, 6.779, 8.734], [6.117, 3.064, 11.557], [8.186, 9.354, 11.208], [2.973, 2.084, 6.815], [9.52, 7.709, 9.321], [0.846, 8.879, 5.169], [8.461, 6.887, 11.566], [8.918, 4.305, 6.158], [6.128, 1.276, 14.047], [3.587, 0.391, 22.767], [10.207, 7.389, 21.304], [6.073, 2.139, 21.003], [8.752, 5.835, 18.68], [6.071, 5.638, 21.011], [2.322, 3.387, 13.97], [6.714, 1.405, 15.556], [2.179, 0.425, 18.847], [4.673, 3.856, 19.154], [10.253, 9.189, 17.122], [0.822, 9.137, 21.011], [4.568, 5.587, 17.164], [0.819, 5.64, 21.017], [0.618, 3.921, 17.355], [2.263, 7.501, 18.602], [2.294, 2.14, 22.395], [5.992, 0.628, 17.296], [8.836, 3.888, 22.772], [8.796, 2.144, 20.808], [5.228, 9.194, 17.224], [10.028, 0.369, 19.211], [3.549, 2.146, 20.811], [1.349, 0.893, 15.047], [10.207, 3.889, 21.3], [3.206, 2.169, 18.716], [2.456, 9.482, 16.835], [1.305, 5.569, 14.123], [8.785, 1.934, 18.674], [6.072, 9.138, 21.008], [7.692, 0.095, 18.171], [6.948, 2.478, 18.103], [3.548, 9.137, 20.815], [3.585, 3.888, 22.77], [8.794, 5.638, 20.815], [2.293, 5.638, 22.4], [3.476, 9.2, 18.54], [4.741, 7.36, 19.097], [9.011, 9.116, 18.678], [2.293, 9.137, 22.399], [1.001, 0.342, 17.11], [8.836, 0.392, 22.762], [8.834, 7.389, 22.774], [7.542, 9.137, 22.396], [10.019, 7.388, 19.222], [10.21, 0.389, 21.295], [6.394, 3.888, 22.821], [3.544, 5.638, 20.814], [7.544, 2.14, 22.392], [3.584, 7.388, 22.768], [4.96, 0.39, 21.297], [6.397, 0.391, 22.821], [1.144, 3.887, 22.827], [3.156, 5.689, 18.65], [7.542, 5.638, 22.398], [10.014, 2.002, 17.155], [5.685, 3.9, 17.493], [1.147, 0.39, 22.822], [1.144, 7.391, 22.831], [6.394, 7.389, 22.824], [7.647, 7.662, 18.256], [4.745, 0.537, 19.043], [2.06, 3.882, 19.001], [4.956, 3.888, 21.296], [8.796, 9.135, 20.813], [4.523, 2.246, 16.933], [0.256, 3.928, 15.342], [0.822, 2.141, 21.008], [4.957, 7.387, 21.298], [4.561, 0.856, 14.295], [5.91, 7.205, 17.336], [7.078, 5.29, 17.718], [2.045, 2.288, 17.008], [0.894, 7.311, 17.021], [9.655, 3.876, 19.032], [3.125, 1.957, 15.173], [1.968, 5.423, 17.006], [7.143, 0.274, 13.257], [3.682, 9.469, 12.582], [0.4, 2.428, 13.914], [1.101, 7.154, 15.129], [9.978, 5.722, 17.198], [2.018, 6.531, 12.541]]}, "structure_after_r2SCAN": {"cell_angstrom": [10.5, 10.5, 28.0], "elements": "Si Si O O Si O O Si O Si Si Si O O O O Si Si O O O O Si O O O O O Si O Si O O O O O Si O Si O Si O O O O O O O O O Si O Si Si Si Si O Si O O O O O Si Si O O O O O O Si O Hf O Hf O O O O O O O O O Hf O Hf Hf O O O O O O Hf Hf O Hf Hf O O O O O O Hf Hf O Hf Hf Hf O O Hf O Hf O O Hf O Hf O O Hf Hf O Hf O O O O O O Hf O O O O Hf O Hf O O Sc O Sc O O Bi Bi O O O", "tags": "0110000100011010001011010101101001010110101110000001011100011110110101012221211111212112122112121111211222211121222122222222121122211122112211111111111111", "positions_angstrom": [[4.136, 7.156, 6.368], [6.894, 9.65, 11.974], [7.43, 2.452, 10.87], [8.192, 3.64, 8.686], [0.783, 10.255, 6.02], [3.46, 0.611, 9.052], [5.888, 6.121, 8.587], [4.861, 5.814, 11.486], [10.328, 5.417, 7.965], [1.398, 2.364, 6.514], [1.23, 7.497, 5.939], [6.442, 6.942, 13.638], [0.14, 8.421, 11.504], [1.045, 3.868, 6.09], [2.429, 2.78, 10.002], [9.166, 0.664, 8.885], [3.33, 0.616, 7.445], [4.938, 7.411, 8.984], [5.032, 6.329, 13.031], [4.761, 0.127, 6.906], [6.039, 2.788, 13.075], [7.622, 5.822, 13.476], [5.347, 4.935, 7.565], [2.982, 0.87, 11.792], [4.253, 4.158, 8.474], [6.276, 7.317, 15.183], [7.31, 9.97, 7.121], [1.21, 6.546, 10.014], [9.218, 8.24, 10.743], [4.71, 5.647, 6.249], [8.606, 3.351, 10.22], [0.608, 2.029, 7.895], [0.932, 1.259, 5.385], [1.044, 0.566, 10.058], [3.703, 7.352, 7.927], [6.123, 4.783, 11.307], [5.804, 9.42, 7.189], [4.881, 2.666, 10.594], [8.79, 5.744, 12.328], [8.168, 1.87, 6.74], [-0.007, 1.466, 9.266], [9.794, 10.191, 6.616], [5.473, 9.93, 11.277], [6.739, 8.325, 12.898], [3.599, 4.927, 10.982], [0.265, 6.257, 5.496], [1.03, 7.616, 7.569], [5.348, 8.243, 6.121], [2.071, 10.156, 7.038], [5.714, 8.797, 8.693], [7.937, 3.423, 7.113], [10.049, 2.642, 10.276], [8.584, 0.428, 7.363], [2.547, 1.148, 10.272], [3.77, 3.672, 9.952], [1.556, 7.627, 11.212], [6.418, 3.913, 6.936], [10.377, 4.962, 6.403], [2.784, 7.264, 5.511], [4.828, 7.166, 10.588], [2.645, 8.735, 10.782], [8.788, 4.517, 11.295], [10.238, 5.666, 13.003], [0.256, 6.779, 8.734], [6.12, 3.155, 11.493], [8.19, 9.478, 10.997], [2.973, 2.084, 6.815], [9.527, 7.763, 9.208], [0.846, 8.879, 5.169], [8.46, 6.994, 11.4], [8.918, 4.305, 6.158], [6.17, 1.364, 13.888], [3.589, 0.864, 22.438], [10.209, 7.862, 20.975], [6.075, 2.613, 20.675], [8.796, 6.308, 18.352], [6.073, 6.112, 20.682], [2.492, 3.646, 13.707], [6.885, 1.533, 15.329], [2.212, 0.863, 18.486], [4.698, 4.306, 18.804], [10.165, 9.706, 16.777], [0.824, 9.61, 20.682], [4.579, 6.048, 16.82], [0.822, 6.113, 20.688], [0.647, 4.365, 17.021], [2.257, 7.893, 18.349], [2.296, 2.613, 22.067], [6.003, 1.039, 17.04], [8.838, 4.361, 22.443], [8.798, 2.618, 20.479], [5.182, 9.622, 16.961], [10.06, 0.845, 18.88], [3.551, 2.62, 20.483], [1.361, 1.261, 14.776], [10.209, 4.362, 20.972], [3.251, 2.608, 18.374], [2.309, 9.753, 16.592], [1.327, 6.026, 14.132], [8.788, 2.415, 18.36], [6.074, 9.611, 20.679], [7.65, 0.582, 18.036], [6.989, 2.956, 17.704], [3.55, 9.61, 20.486], [3.587, 4.362, 22.441], [8.796, 6.111, 20.486], [2.295, 6.111, 22.071], [3.446, 9.611, 18.239], [4.738, 7.792, 18.799], [8.993, 9.603, 18.364], [2.295, 9.611, 22.07], [0.964, 0.806, 16.793], [8.838, 0.865, 22.433], [8.836, 7.862, 22.445], [7.544, 9.611, 22.067], [10.038, 7.886, 18.889], [10.212, 0.863, 20.966], [6.396, 4.361, 22.492], [3.546, 6.111, 20.485], [7.546, 2.613, 22.063], [3.586, 7.861, 22.44], [4.962, 0.863, 20.968], [6.399, 0.864, 22.492], [1.146, 4.361, 22.498], [3.166, 6.127, 18.284], [7.544, 6.111, 22.07], [10.034, 2.472, 16.856], [5.707, 4.369, 17.137], [1.149, 0.863, 22.493], [1.146, 7.864, 22.502], [6.396, 7.863, 22.495], [7.682, 8.134, 17.91], [4.736, 1.001, 18.762], [2.08, 4.371, 18.621], [4.958, 4.362, 20.967], [8.798, 9.608, 20.484], [4.584, 2.656, 16.61], [0.353, 4.28, 15.035], [0.824, 2.614, 20.679], [4.959, 7.86, 20.969], [4.634, 0.928, 14.235], [5.932, 7.655, 17.071], [7.053, 5.756, 17.543], [2.092, 2.713, 16.692], [0.895, 7.924, 16.718], [9.686, 4.34, 18.727], [3.192, 2.227, 14.877], [2.003, 5.896, 16.498], [7.121, 0.373, 13.032], [3.752, 9.52, 12.395], [0.557, 2.838, 13.516], [0.858, 7.713, 14.829], [10.023, 6.157, 16.888], [2.146, 6.843, 12.508]]}, "run_times": ["melt and quench of 2 cells with the learned potential PET-MAD, 64 runs (154 atoms): 2,175 to 4,203 s each on 4 vCPUs (AMD EPYC, Intel Xeon).", "r²SCAN relaxation, 128 runs (154 atoms): 75 to 1,168 s each on 16 vCPUs (AMD EPYC, Intel Xeon).", "HSE06 single point, 4 runs (154 atoms): 345 to 671 s each on 16 vCPUs (AMD EPYC, Intel Xeon)."]}